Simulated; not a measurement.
{"series": "Guests put into the same voids of amorphous Ru₄₆W₂₈N₂₆, in which only the guest changes", "guest": "Ge", "host": "amorphous Ru₄₆W₂₈N₂₆", "what": "One extra Ge atom, put in turn into each cell's roomiest void and the roomiest that lies 4.5 Å or more from that, and the lowest way that was found out of the place in which it comes to rest. That can be the site of a host atom, which it has pushed away. These are single hops, often uphill or with neighbours moving too, and not a path across the film.", "method": "Plane-wave PAW DFT in our DFT code, in neutral cells at the host's own lattice, with a Gaussian smearing of 0.1 eV and no vibrational terms. r²SCAN relaxed the atoms to about 0.025 eV/Å, and ran climbing-image elastic bands to 0.06, at the one k-point (¼, ¼, ¼) and without the program's default test that a top has only one unstable direction. Its energies are single points with a search for lower electronic states, on a shifted 2×2×2 mesh, with a smooth cutoff centred on 510 eV, and are extrapolated to no smearing. PBEsol and RPBE have the same structures, scaled to the host's volume in that functional, with no relaxation or search of their own, so a very low barrier can come out negative. They start from r²SCAN's state, or for a foreign guest from V to Ni afresh, with a moment on it.", "search": "The learned potential PET-MAD-S 1.6 let the guest fall, up to six times, to any lower state that it found within 2 Å or behind a barrier under 0.3 eV. It then pulled it in up to 16 directions until it rested in a well 2 Å or more away, and relaxed up to six of those paths. r²SCAN ran up to four of the lowest. From r²SCAN's start, another learned potential then made bands to up to 32 points around the guest, and r²SCAN ran up to three of the lowest. Where r²SCAN met a lower start, both searches proposed again from there, for up to six rounds in all. r²SCAN's lowest band from the last start that moves the guest 1.8 Å or more is given, with any that ends in a well preferred.", "definitions": "The solution energy is the cell's with the guest, less the host's and that of an atom of the guest's element. Where the host relaxed to a lower state once the guest was taken out, that state is the reference (host_settled_by_eV). The barrier is the path's top over its start, and the top over the element is the sum of those two. Any settling of the glass along the path counts in its top and end. Where the guest's resting place includes the chief moves of a still lower state, which the same cell reached once a guest was taken out in another run, that one is the reference (host_settled_in_another_run_by_eV). An element's reference is its crystal, relaxed in each functional: diamond-type Ge. A rate is (kT/h) exp(−barrier/kT), with that prefactor assumed, for a guest that is already at the start. It ignores the hop back, and so is no rate of diffusion. Neighbours lie within 0.45 Å of the sum of the two covalent radii. Charges and volumes are Bader's, and are null where the program warned of unstable basins at or beside the guest, and for Be, whose charges proved erratic. Moments are Hirshfeld's, and in a host that is otherwise no magnet a small one on the cell alone may be an artefact. atoms_near lists those within 3.6 Å of the guest, by their x, y and z from it in Å. band is at the one k-point, and gives each image's distance of the guest from its start in Å, and its energy in eV. Of the other bands, an unfinished one was usually stopped as too high, so its top is no saddle, and one to no well ends under 0.05 eV below its top. band's_warnings are the program's own codes. estimated_change_at_a_relaxed_volume_eV comes from the pressures and the bulk modulus, and isn't included in any value.", "lab_check": "This missed its check. It rests on three loose measurements of Cu's activation energy, with a mark of 25% on average. The last probably includes the energy of solution, and our mean top over the element is 58% under it. We found no value that we could use for amorphous Ta–N, Ta–Si–N, Ti–Si–N, W–N or a carbide. In 32 scored cases in metallic glasses the same barrier was on average 53% off, and too low in all. So these single hops' barriers and rates shouldn't be taken for those of long-range diffusion. No solution energy was checked.", "known_errors": "Sites differ, so in nitrides and carbides a case's mean solution energy has a standard error of about 0.24 eV (34% of its typical size), and its mean barrier one of 0.23 eV (18%). In other hosts those are 0.16 eV (26%) and 0.18 eV (16%). A missed path leaves a barrier too high, and a missed site leaves a solution energy too high and usually its barrier too low. A settling of the glass that no run exposed counts as binding, and leaves a solution energy too low. The later rounds of the search lowered the first round's top by over 0.1 eV in 161 of 791 voids. In 5% of hops the motion across the top is chiefly the host's, so the barrier of the guest's own step may differ. In 15 cases, a search twice as hard from another seed moved 90 solution energies by a mean of 0.24 eV (31% of their mean size): 22 down and 14 up by over 0.1 eV, and at worst by 2.0. It moved 88 barriers by a mean of 0.29 eV (22% of their mean size): 22 down and 24 up by over 0.1 eV, and at worst by 2.5. It moved those 15 cases' mean barriers by a mean of 0.16 eV (12% of their mean size). Going from the one k-point to the mesh moved 1309 barriers of voids and vacancies by a mean of 0.05 eV (5% of their mean size), and a 3×3×3 mesh then moved 16 voids' barriers by a mean of 0.02 eV (1% of their mean size). VASP's r²SCAN, on the same structures, differed from 23 barriers by a mean of 0.005 eV (0.5% of their mean size). The test of a top's order left 13 voids' barriers unchanged, 12 of them in metallic glasses. Three more, in trial cells of nitrides, gave no comparison, as the repeat found a lower start. No larger cell was tried.", "the_host": {"cells": "3 periodic cells with no surface, chosen from four or five for a low energy and no strong Bragg peak, though so small a cell can be partly ordered or demixed. Learned potentials quenched them from the melt (NEP89, under 1 GPa, at about 9 and 30 K/ps; PET-MAD-S 1.6 at about 200 K/ps), with springs to keep hot anions from pairing. The learned PET-MAD-S 1.6 annealed each briefly and kept whichever of 400 or more local disturbances, swaps of unlike atoms among them, lowered it, and r²SCAN relaxed it to about zero stress. Such a glass can still settle further, and a deposited film can be more porous, less pure or crystalline.", "atoms_in_a_cell": {"N": 28, "Ru": 50, "W": 30}, "in_r²SCAN_without_spin": {"density_g_cm3": 13.04, "one_cell's_rough_bulk_modulus_GPa": 260, "states_at_the_Fermi_level_per_eV_and_atom": 0.58, "mean_Bader_charges_e": {"N": -1.32, "Ru": -0.07, "W": 1.34}}}, "over_the_voids": {"solution_energy_eV": {"count": 6, "mean": {"r²SCAN": 0.14, "PBEsol": -0.22, "RPBE": 0.31}, "r²SCAN's_range": [-0.26, 0.6], "r²SCAN's_standard_error": 0.14, "methods'_agreement_beyond_0.05_eV": {"on_each_member's_sign": {"agree": 2, "disagree": 2, "too_close_to_tell": 2}, "on_each_pair's_order": {"agree": 14, "disagree": 1}}}, "barrier_eV": {"count": 6, "mean": {"r²SCAN": 1.35, "RPBE": 1.21}, "r²SCAN's_range": [0.72, 2.22], "r²SCAN's_standard_error": 0.2, "methods'_agreement_beyond_0.05_eV": {"on_each_member's_sign": {"agree": 6, "disagree": 0}, "on_each_pair's_order": {"agree": 11, "disagree": 0, "too_close_to_tell": 4}}}, "top_over_the_element_eV": {"count": 6, "mean": {"r²SCAN": 1.49, "PBEsol": 1.19, "RPBE": 1.52}, "r²SCAN's_range": [0.78, 2.83], "r²SCAN's_standard_error": 0.29, "methods'_agreement_beyond_0.05_eV": {"on_each_member's_sign": {"agree": 6, "disagree": 0}, "on_each_pair's_order": {"agree": 11, "disagree": 0, "too_close_to_tell": 4}}}}, "voids": [{"cell": 1, "solution_energy_eV": {"r²SCAN": 0.18, "PBEsol": -0.21, "RPBE": 0.36}, "barrier_eV": {"r²SCAN": 1.17, "PBEsol": 1.05, "RPBE": 0.91}, "top_over_the_element_eV": {"r²SCAN": 1.35, "PBEsol": 0.84, "RPBE": 1.28}, "end_over_start_eV": {"r²SCAN": 0.93, "PBEsol": 1.03, "RPBE": 0.72}, "log10_of_the_hop's_rate_per_s": {"100 °C": {"r²SCAN": -2.9, "PBEsol": -1.3, "RPBE": 0.5, "spread": 3.4}, "400 °C": {"r²SCAN": 4.4, "PBEsol": 5.3, "RPBE": 6.3, "spread": 1.9}}, "in_r²SCAN": {"start's_distance_from_the_void_Å": 1.1, "at_the_start": {"neighbours": {"Ru": {"count": 3, "shortest_Å": 2.51, "mean_Å": 2.59}, "W": {"count": 5, "shortest_Å": 2.75, "mean_Å": 2.95}}, "charge_e": -0.12, "volume_Å³": 17.5, "moment_μB": 0.0}, "host_atoms_displaced_over_1_Å_at_the_start": {"N": 2}, "rise_in_the_cell's_pressure_on_insertion_GPa": 1.2, "estimated_change_at_a_relaxed_volume_eV": {"solution_energy": -0.02, "barrier": -0.04}, "at_the_top": {"neighbours": {"N": {"count": 1, "shortest_Å": 2.06, "mean_Å": 2.06}, "Ru": {"count": 3, "shortest_Å": 2.38, "mean_Å": 2.54}, "W": {"count": 2, "shortest_Å": 2.58, "mean_Å": 2.88}}, "charge_e": 0.54, "volume_Å³": 15.2, "moment_μB": 0.0, "atoms_near": "N -1.90 0.51 -0.61; Ru -1.20 1.72 1.14; W 2.25 -1.02 0.72; Ru 0.28 -0.01 2.58; Ru -0.17 -2.63 0.08; N -0.89 -1.86 -1.66; N 2.00 0.75 1.60; N 1.65 -2.29 -0.77; N 0.20 2.34 -2.01; W -2.71 -1.35 -0.99; W -1.75 2.03 -1.92; Ru -1.30 -1.97 2.46"}, "moving_most_across_the_top": "the guest", "at_the_end": {"neighbours": {"N": {"count": 1, "shortest_Å": 1.98, "mean_Å": 1.98}, "Ru": {"count": 5, "shortest_Å": 2.36, "mean_Å": 2.51}, "W": {"count": 2, "shortest_Å": 2.86, "mean_Å": 2.89}}, "charge_e": 0.52, "volume_Å³": 13.5, "moment_μB": 0.0}, "jump_Å": 2.62, "neighbours_left_behind": 6, "other_atoms_that_moved_over_1_Å": ["N 1.3"], "band": [[0.0, 0.0], [0.3, 0.35], [0.8, 1.11], [1.5, 1.26], [2.0, 1.2], [2.4, 1.07], [2.6, 1.04]], "other_bands'_tops_eV": ["1.26", "1.26", "2.61 (unfinished)", "2.33 (unfinished)"], "moved_with_spin": false, "rise_in_the_cell's_pressure_from_start_to_top_GPa": 0.83}}, {"cell": 1, "took_the_site_of_a_host_atom": "Ru", "solution_energy_eV": {"r²SCAN": -0.26, "PBEsol": -0.52, "RPBE": -0.01}, "barrier_eV": {"r²SCAN": 1.36, "PBEsol": 1.27, "RPBE": 1.29}, "top_over_the_element_eV": {"r²SCAN": 1.1, "PBEsol": 0.75, "RPBE": 1.29}, "end_over_start_eV": {"r²SCAN": 0.62, "RPBE": 0.6}, "log10_of_the_hop's_rate_per_s": {"100 °C": {"r²SCAN": -5.4, "PBEsol": -4.2, "RPBE": -4.6, "spread": 1.2}, "400 °C": {"r²SCAN": 3.0, "PBEsol": 3.6, "RPBE": 3.5, "spread": 0.6}}, "in_r²SCAN": {"start's_distance_from_the_void_Å": 2.1, "at_the_start": {"neighbours": {"Ru": {"count": 4, "shortest_Å": 2.31, "mean_Å": 2.52}, "W": {"count": 2, "shortest_Å": 2.56, "mean_Å": 2.68}}, "charge_e": 0.18, "volume_Å³": 15.7, "moment_μB": 0.0}, "host_atoms_displaced_over_1_Å_at_the_start": {"N": 1, "Ru": 1}, "rise_in_the_cell's_pressure_on_insertion_GPa": 1.54, "estimated_change_at_a_relaxed_volume_eV": {"solution_energy": -0.04, "barrier": 0.01}, "at_the_top": {"neighbours": {"Ru": {"count": 3, "shortest_Å": 2.34, "mean_Å": 2.43}, "W": {"count": 4, "shortest_Å": 2.82, "mean_Å": 2.9}}, "charge_e": 0.39, "volume_Å³": 14.4, "moment_μB": 0.0}, "moving_most_across_the_top": "the guest", "at_the_end": {"neighbours": {"N": {"count": 1, "shortest_Å": 2.0, "mean_Å": 2.0}, "Ru": {"count": 3, "shortest_Å": 2.46, "mean_Å": 2.72}, "W": {"count": 4, "shortest_Å": 2.64, "mean_Å": 2.79}}, "charge_e": 0.47, "volume_Å³": 13.2, "moment_μB": 0.0}, "jump_Å": 3.34, "neighbours_left_behind": 6, "other_atoms_that_moved_over_1_Å": ["Ru 1.7"], "band": [[0.0, 0.0], [0.1, 0.08], [0.5, 0.44], [1.2, 0.91], [1.7, 1.27], [2.2, 0.93], [2.6, 0.83], [3.3, 0.62]], "other_bands'_tops_eV": ["1.41", "1.46", "2.29 (unfinished)"], "moved_with_spin": false, "rise_in_the_cell's_pressure_from_start_to_top_GPa": -0.19}}, {"cell": 2, "solution_energy_eV": {"r²SCAN": 0.41, "PBEsol": 0.05, "RPBE": 0.5}, "barrier_eV": {"r²SCAN": 1.17, "PBEsol": 1.23, "RPBE": 1.14}, "top_over_the_element_eV": {"r²SCAN": 1.58, "PBEsol": 1.28, "RPBE": 1.64}, "end_over_start_eV": {"r²SCAN": 0.5, "PBEsol": 0.82, "RPBE": 0.65}, "log10_of_the_hop's_rate_per_s": {"100 °C": {"r²SCAN": -2.9, "PBEsol": -3.7, "RPBE": -2.4, "spread": 1.3}, "400 °C": {"r²SCAN": 4.4, "PBEsol": 3.9, "RPBE": 4.6, "spread": 0.7}}, "in_r²SCAN": {"start's_distance_from_the_void_Å": 0.3, "at_the_start": {"neighbours": {"Ru": {"count": 7, "shortest_Å": 2.35, "mean_Å": 2.58}, "W": {"count": 2, "shortest_Å": 2.54, "mean_Å": 2.6}}, "charge_e": 0.06, "volume_Å³": 12.5, "moment_μB": 0.0, "atoms_near": "Ru -1.06 -0.83 1.93; Ru 1.63 -1.16 -1.34; Ru 1.60 0.71 1.67; W -0.73 0.02 -2.44; Ru 1.22 2.01 -1.12; W -0.57 2.05 1.58; Ru -0.82 -2.60 -0.21; Ru -2.71 0.00 -0.50; N 1.19 0.50 -2.46; N -1.86 -1.43 -1.50; Ru 1.43 -2.00 1.36; N -2.27 1.82 0.48; Ru -1.57 2.46 -1.36; N 2.93 -1.55 0.16; N -1.35 -2.79 1.73"}, "host_atoms_displaced_over_1_Å_at_the_start": {}, "rise_in_the_cell's_pressure_on_insertion_GPa": 1.86, "estimated_change_at_a_relaxed_volume_eV": {"solution_energy": -0.06, "barrier": -0.01}, "at_the_top": {"neighbours": {"Ru": {"count": 7, "shortest_Å": 2.3, "mean_Å": 2.63}, "W": {"count": 1, "shortest_Å": 2.7, "mean_Å": 2.7}}, "charge_e": 0.09, "volume_Å³": 13.9, "moment_μB": 0.0, "atoms_near": "Ru 1.76 1.27 0.77; Ru -2.04 -0.76 0.97; Ru -0.78 -2.08 -1.10; Ru 1.77 -1.76 0.54; Ru 1.63 -0.50 -2.02; W -0.51 2.57 0.64; N -1.62 -0.73 -2.33; Ru -2.59 0.65 -1.30; Ru 0.02 1.05 2.89; N -1.40 -2.66 0.83; Ru 0.10 -1.54 2.88; W -0.61 0.73 -3.18; N -2.27 2.44 -0.30; Ru 1.21 2.68 -1.82; N 3.24 -1.07 -0.80; N 1.27 1.16 -3.11"}, "moving_most_across_the_top": "the guest", "at_the_end": {"neighbours": {"Ru": {"count": 7, "shortest_Å": 2.35, "mean_Å": 2.53}, "W": {"count": 1, "shortest_Å": 2.85, "mean_Å": 2.85}}, "charge_e": 0.23, "volume_Å³": 13.2, "moment_μB": 0.0}, "jump_Å": 2.26, "neighbours_left_behind": 4, "other_atoms_that_moved_over_1_Å": ["Ru 1.6", "Ru 1.4"], "band": [[0.0, 0.0], [0.2, 0.26], [0.5, 0.9], [1.0, 1.06], [1.8, 0.82], [2.1, 0.62], [2.3, 0.37]], "other_bands'_tops_eV": ["1.55", "1.35 (unfinished)", "1.68 (unfinished)", "1.83 (unfinished)", "1.79 (unfinished)"], "moved_with_spin": false, "rise_in_the_cell's_pressure_from_start_to_top_GPa": 0.2}}, {"cell": 2, "took_the_site_of_a_host_atom": "Ru", "doubts": ["Some of these results are doubtful; see the notes after them."], "solution_energy_eV": {"r²SCAN": 0.6, "PBEsol": 0.35, "RPBE": 0.68}, "barrier_eV": {"r²SCAN": 2.22, "PBEsol": 2.39, "RPBE": 1.93}, "top_over_the_element_eV": {"r²SCAN": 2.83, "PBEsol": 2.75, "RPBE": 2.62}, "end_over_start_eV": {"r²SCAN": 1.87, "PBEsol": 1.78, "RPBE": 1.55}, "log10_of_the_hop's_rate_per_s": {"100 °C": {"r²SCAN": -17.1, "PBEsol": -19.4, "RPBE": -13.2, "spread": 6.2}, "400 °C": {"r²SCAN": -3.5, "PBEsol": -4.8, "RPBE": -1.3, "spread": 3.5}}, "in_r²SCAN": {"start's_distance_from_the_void_Å": 1.7, "at_the_start": {"neighbours": {"Ru": {"count": 7, "shortest_Å": 2.46, "mean_Å": 2.64}, "W": {"count": 2, "shortest_Å": 2.89, "mean_Å": 3.0}}, "charge_e": 0.21, "volume_Å³": 14.3, "moment_μB": 0.0, "atoms_near": "Ru -0.51 -0.24 2.39; Ru -0.47 -1.34 -2.05; Ru 1.54 1.31 1.53; Ru 1.64 -1.51 1.39; Ru -0.54 2.56 -0.52; Ru -2.22 -1.51 0.09; N 1.40 -0.48 -2.33; W 0.22 1.14 -2.65; N -1.63 1.60 -1.96; Ru 0.11 -3.02 -0.21; W 2.39 -1.68 -1.10; N -2.27 2.26 0.70; N -2.25 -1.17 2.09; Ru -0.77 2.50 2.04; Ru 3.42 0.53 -0.28; W -2.77 -0.05 -2.20"}, "host_atoms_displaced_over_1_Å_at_the_start": {"Ru": 2}, "rise_in_the_cell's_pressure_on_insertion_GPa": 2.57, "estimated_change_at_a_relaxed_volume_eV": {"solution_energy": -0.12, "barrier": -0.23}, "at_the_top": {"neighbours": {"Ru": {"count": 6, "shortest_Å": 2.41, "mean_Å": 2.6}, "W": {"count": 2, "shortest_Å": 2.89, "mean_Å": 3.01}}, "charge_e": 0.2, "volume_Å³": 14.8, "moment_μB": 0.0, "atoms_near": "Ru -0.48 -0.34 2.34; Ru -0.40 -1.39 -2.01; Ru 1.64 1.16 1.52; Ru -0.48 2.57 -0.56; Ru 1.70 -1.60 1.42; Ru -2.17 -1.70 0.09; N 1.46 -0.51 -2.33; W 0.26 1.08 -2.67; N -1.58 1.52 -1.98; Ru 0.20 -3.12 -0.20; W 2.40 -1.72 -1.07; Ru -0.59 2.49 1.86; N -2.19 -1.36 2.10; W -2.76 -0.11 -2.14"}, "moving_most_across_the_top": "N, 3.9 Å from the guest", "at_the_end": {"neighbours": {"Ru": {"count": 5, "shortest_Å": 2.44, "mean_Å": 2.55}, "W": {"count": 2, "shortest_Å": 2.66, "mean_Å": 2.76}}, "charge_e": 0.08, "volume_Å³": 14.7, "moment_μB": 0.0}, "jump_Å": 2.3, "neighbours_left_behind": 6, "other_atoms_that_moved_over_1_Å": ["N 2.5"], "band": [[0.0, 0.0], [0.1, 0.53], [0.1, 2.21], [0.2, 1.84], [0.2, 1.19], [0.1, 0.61], [0.2, 0.65], [0.5, 0.82], [0.9, 1.11], [1.6, 1.76], [2.3, 1.84]], "band's_warnings": ["neb_end_point"], "other_bands'_tops_eV": ["2.97 (unfinished)", "3.02 (unfinished)", "3.20 (unfinished)", "3.35 (unfinished)"], "moved_with_spin": false, "rise_in_the_cell's_pressure_from_start_to_top_GPa": 1.93}, "notes_on_the_results": {"doubts": ["The motion across the top is chiefly that of other atoms, so the barrier of the hopping atom's own step may differ."]}}, {"cell": 3, "solution_energy_eV": {"r²SCAN": 0.06, "PBEsol": -0.32, "RPBE": 0.3}, "barrier_eV": {"r²SCAN": 0.72, "PBEsol": 1.02, "RPBE": 0.72}, "top_over_the_element_eV": {"r²SCAN": 0.78, "PBEsol": 0.7, "RPBE": 1.01}, "end_over_start_eV": {"r²SCAN": -0.37, "PBEsol": 0.1, "RPBE": -0.21}, "log10_of_the_hop's_rate_per_s": {"100 °C": {"r²SCAN": 3.1, "PBEsol": -0.9, "RPBE": 3.2, "spread": 4.1}, "400 °C": {"r²SCAN": 7.7, "PBEsol": 5.5, "RPBE": 7.8, "spread": 2.3}}, "in_r²SCAN": {"start's_distance_from_the_void_Å": 1.2, "at_the_start": {"neighbours": {"Ru": {"count": 4, "shortest_Å": 2.38, "mean_Å": 2.53}, "W": {"count": 3, "shortest_Å": 2.71, "mean_Å": 2.74}}, "charge_e": 0.08, "volume_Å³": 15.7, "moment_μB": 0.0, "atoms_near": "Ru -1.31 1.68 -1.07; Ru -0.04 -2.29 -0.79; Ru 1.39 -0.66 1.89; W 2.37 -1.23 -0.50; W -0.66 1.70 2.04; W -1.09 -2.03 1.53; N -1.53 -0.14 2.40; Ru -2.76 -0.24 0.79; N 0.36 1.52 -2.53; N -1.56 -1.69 -1.92; N -0.52 2.99 0.53; N 3.05 0.70 -0.67; N 2.20 -0.84 -2.44"}, "host_atoms_displaced_over_1_Å_at_the_start": {"N": 3, "Ru": 1}, "rise_in_the_cell's_pressure_on_insertion_GPa": 2.0, "estimated_change_at_a_relaxed_volume_eV": {"solution_energy": -0.08, "barrier": -0.08}, "at_the_top": {"neighbours": {"N": {"count": 1, "shortest_Å": 1.97, "mean_Å": 1.97}, "Ru": {"count": 4, "shortest_Å": 2.26, "mean_Å": 2.5}, "W": {"count": 1, "shortest_Å": 2.87, "mean_Å": 2.87}}, "charge_e": 0.63, "volume_Å³": 14.1, "moment_μB": 0.0, "atoms_near": "N -0.68 -1.25 -1.36; Ru -0.58 2.14 -0.44; Ru 1.05 -2.07 0.08; Ru -1.94 0.06 1.54; N 0.07 0.04 2.85; W -0.29 -1.81 2.21; N 1.22 1.84 -1.91; Ru -1.72 -2.37 0.05; Ru 2.08 -0.34 2.35; W 0.20 2.02 2.64; W 3.28 -0.87 0.17; N 3.00 -0.53 -1.77; Ru -1.09 -0.79 -3.25; N -2.50 2.49 0.14; N 0.34 3.32 1.20; W -0.54 1.91 -2.99"}, "moving_most_across_the_top": "the guest", "at_the_end": {"neighbours": {"N": {"count": 1, "shortest_Å": 1.94, "mean_Å": 1.94}, "Ru": {"count": 5, "shortest_Å": 2.37, "mean_Å": 2.59}, "W": {"count": 1, "shortest_Å": 3.22, "mean_Å": 3.22}}, "charge_e": 0.61, "volume_Å³": 14.6, "moment_μB": 0.0}, "jump_Å": 2.04, "neighbours_left_behind": 3, "other_atoms_that_moved_over_1_Å": ["Ru 1.2", "N 1.0"], "band": [[0.0, 0.0], [0.1, 0.15], [0.4, 0.3], [1.1], [1.4, 0.47], [1.7, 0.13], [1.9, -0.32], [2.0, -0.48]], "other_bands'_tops_eV": ["0.74", "0.74", "2.41 (unfinished)", "2.62 (unfinished)"], "moved_with_spin": false, "rise_in_the_cell's_pressure_from_start_to_top_GPa": 0.87}}, {"cell": 3, "solution_energy_eV": {"r²SCAN": -0.18, "PBEsol": -0.65, "RPBE": 0.02}, "end_over_start_eV": {"PBEsol": 1.37, "RPBE": 1.23}, "log10_of_the_hop's_rate_per_s": {"100 °C": {"r²SCAN": -7.1, "PBEsol": -6.6, "RPBE": -4.4, "spread": 2.7}, "400 °C": {"r²SCAN": 2.1, "PBEsol": 2.3, "RPBE": 3.6, "spread": 1.5}}, "host_settled_in_another_run_by_eV": {"r²SCAN": 0.37}, "in_r²SCAN": {"start's_distance_from_the_void_Å": 0.2, "at_the_start": {"neighbours": {"N": {"count": 1, "shortest_Å": 2.09, "mean_Å": 2.09}, "Ru": {"count": 6, "shortest_Å": 2.39, "mean_Å": 2.61}, "W": {"count": 3, "shortest_Å": 2.56, "mean_Å": 2.83}}, "charge_e": 0.35, "volume_Å³": 12.7, "moment_μB": 0.0, "atoms_near": "N -1.46 1.49 -0.14; Ru 1.68 0.34 1.66; Ru -0.33 1.52 -1.92; Ru 0.23 -1.26 -2.14; W 1.06 -2.28 0.43; W -2.37 0.28 1.27; Ru 1.62 2.16 -0.29; Ru -0.31 2.12 1.72; Ru 2.61 -0.34 -1.13; N -2.88 -1.06 -0.08; Ru -0.36 -0.10 3.12; N -0.84 -2.98 0.93; W -1.72 -2.59 -0.94; N 2.18 -1.55 2.04; N -0.08 0.27 -3.46; N -1.78 -1.55 -2.72"}, "host_atoms_displaced_over_1_Å_at_the_start": {"N": 3}, "rise_in_the_cell's_pressure_on_insertion_GPa": 1.0, "estimated_change_at_a_relaxed_volume_eV": {"solution_energy": -0.05, "barrier": -0.06}, "at_the_top": {"neighbours": {"Ru": {"count": 3, "shortest_Å": 2.35, "mean_Å": 2.66}, "W": {"count": 4, "shortest_Å": 2.35, "mean_Å": 2.62}}, "charge_e": -0.03, "volume_Å³": 14.4, "moment_μB": 0.0, "atoms_near": "W 1.66 -1.06 -1.29; Ru -0.05 1.21 2.02; Ru 2.05 1.40 0.41; W -2.01 1.57 0.06; N -1.03 -2.31 0.78; W -1.26 -1.18 -2.08; N -2.10 0.30 1.74; W -2.63 -1.15 0.27; N -2.62 0.27 -1.33; Ru 1.35 -1.11 2.56; N 2.71 -0.11 1.57; N -1.02 2.66 -1.30; Ru 0.83 -2.99 0.76; W -1.23 -1.15 2.85; Ru 0.23 3.30 0.46; Ru 0.69 -0.07 -3.53"}, "moving_most_across_the_top": "the guest", "at_the_end": {"neighbours": {"N": {"count": 1, "shortest_Å": 2.28, "mean_Å": 2.28}, "Ru": {"count": 4, "shortest_Å": 2.35, "mean_Å": 2.61}, "W": {"count": 5, "shortest_Å": 2.36, "mean_Å": 2.74}}, "charge_e": 0.05, "volume_Å³": 13.7, "moment_μB": 0.0}, "jump_Å": 2.24, "neighbours_left_behind": 6, "other_atoms_that_moved_over_1_Å": ["N 1.3"], "band": [[0.0, 0.0], [0.1, 0.4], [0.1, 0.41], [0.1, 0.44], [0.4, 0.68], [1.0, 1.26], [1.7, 1.51], [2.2, 1.42]], "other_bands'_tops_eV": ["1.54", "1.75", "1.78", "1.26 (to no well)", "1.69 (to no well)"], "moved_with_spin": false, "rise_in_the_cell's_pressure_from_start_to_top_GPa": 0.78}}], "run_times": ["a search for paths on the learned potential PET-MAD-S 1.6 (109 atoms): 6,484 s on 16 vCPUs (AMD EPYC).", "r²SCAN relaxations and elastic bands in our DFT code, for a guest in a void, 15 runs (109 atoms): 34 to 149 s each on one H100.", "searches for saddles and their ends with a learned potential, and not DFT, 6 runs (109 atoms): 72 to 241 s each on one shared H100.", "a search for paths on the learned potential PET-MAD-S 1.6, 3 runs (109 atoms): 1,450 to 1,855 s each on 4 vCPUs (AMD EPYC, Intel Xeon).", "searches for lower electronic states, and single points in r²SCAN, PBEsol and RPBE, in our DFT code, 8 runs (108 to 109 atoms): 40 to 122 s each on one H100.", "r²SCAN relaxation of an element's crystal in our DFT code (2 atoms): 7 s on 8 vCPUs (AMD EPYC).", "PBEsol relaxation of an element's crystal in our DFT code (2 atoms): 6 s on 8 vCPUs (AMD EPYC).", "RPBE relaxation of an element's crystal in our DFT code (2 atoms): 7 s on 8 vCPUs (AMD EPYC).", "searches for lower electronic states, and single points in r²SCAN, PBEsol and RPBE, in our DFT code, 2 runs (108 atoms): 39 to 40 s each on one H200."]}